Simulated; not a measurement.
{"formula": "Ag4TeSe5", "space_group": "I4/m", "property": "surface energy and work function", "of": {"face": "(1 1 0)", "termination": "AgSe, with Se at 1.16 Å beneath it as cut"}, "method": {"name": "r²SCAN on a slab", "program": "dft", "known_error": "In our r²SCAN tests, work functions were 0.2 eV too low on average and up to 0.7 (37 faces of 16 crystals), and five elements' mean surface energies within 21% of measurement; compounds' are untested."}, "notes": ["The surface stress is rough: in our test on one face of a metal, it went from 0.8 to 1.9 N/m with the mesh and the thickness.", "The cut breaks 17.2 Ag–Se (2.73 to 2.88 Å) bonds per nm², for the two new faces together.", "The slab is bare and stoichiometric. A learned potential (PET-OMat) chose its cut and starting positions, from which r²SCAN relaxed it. A reconstruction may have been missed, and no other thickness was tried.", "The values leave out spin–orbit coupling."], "values": {"surface_energy_J_per_m2": 0.41, "work_function_eV": 4.96, "tensile_surface_stress_averaged_over_directions_N_per_m": 0.4, "outer_atoms_move_out_from_slab_middle_A": {"Se": -0.11, "Ag": -0.23}}, "structure": {"cell": {"a": 8.874, "c": 5.556}, "sites": [["Ag", "8h", 0.2031, 0.3951, 0], ["Te", "2a", 0, 0, 0], ["Se", "2b", 0, 0, 0.5], ["Se", "8h", 0.0896, 0.699, 0]], "relaxed_in": "r²SCAN", "starting_structure": "a calculated one from the Alexandria database", "slab": {"atoms": 20, "thickness_A": 12.6, "surface_cell": {"a": 5.56, "b": 6.86, "gamma": 66.1}}}, "ground_state": {"method": "r²SCAN", "program": "dft", "energy_above_hull_meV_per_atom": 17, "magnetic_order": "none"}, "run_times": {"this_property": ["The learned potential PET-OMat, first guess at the structure, which DFT may not use (10 atoms): 13 s on 4 vCPUs (AMD EPYC).", "The learned potential PET-OMat, screening and relaxations of candidate slabs, 3 runs (at most 112 atoms): from 78 s (1 face) to 9.8 min (14 faces) on 16 vCPUs, summing to 13 min.", "r²SCAN relaxation in a fixed cell, 4 runs (cell with vacuum): from 33 s (20 atoms, 49 k-points, 6 steps) to 9.9 min (60 atoms, 18 k-points, 20 steps) on 16 vCPUs (AMD EPYC), summing to 14 min.", "r²SCAN single point, 8 runs: from 31 s (20 atoms, 100 k-points, cell with vacuum) to 2.2 min (60 atoms, 32 k-points, cell with vacuum) on 16 vCPUs (AMD EPYC), summing to 8.9 min.", "Together these used 9.7 vCPU-hours.", "These runs were for 4 cuts of its faces together."]}}